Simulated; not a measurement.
{"formula": "CaAgGe2O6", "space_group": "C2/c", "property": "dielectric response", "method": {"name": "r²SCAN finite displacements for the vibrations and the Born charges, by forces and Berry phases, and HSE06 perturbation theory for the electronic permittivity, at 0 K, in its magnetic order and averaged over that order's domains", "program": "dft", "known_error": "In our tests of this method on magnetic insulators in which HSE06 gave a value, most of them with a U, the electronic permittivity was typically 5% from the measured one (12 crystals, whose mean errors reached 10%), and the static one typically 7% (15, many measured at room temperature, whose mean errors reached 21%), but no tested crystal had a moment on a 4d or 5d metal."}, "notes": ["Perturbation theory here doesn't take r²SCAN with spin, so the electronic permittivity is HSE06's, on the same structure.", "The indices and the reflectance, at normal incidence, hold well below the gap and above the vibrations, and the polarisability is by Clausius and Mossotti's relation. A single permittivity is a mean over directions, and the single index and the reflectance follow from the mean electronic permittivity. The principal indices are listed lowest first, and the birefringence is their spread.", "Tensors have x along a and y in the plane of a and b, and a Born tensor is that of the atom at its site's listed position, with a row for each direction of the field. An element's sites are numbered in the structure's order.", "The listed frequencies are harmonic, at Γ and transverse, with each degenerate set given once. Stability away from Γ wasn't calculated.", "The remaining notes are on the crystal's structure and ground state.", "r²SCAN can choose the wrong magnetic order, or give one to a crystal that really has none."], "caution": "Some of these results are doubtful; see the notes after them.", "values": {"static_permittivity": null, "electronic_permittivity": 3.83, "ionic_permittivity": null, "refractive_index": 1.96, "principal_refractive_indices": [1.855, 1.868, 2.135], "birefringence": 0.28, "reflectance_below_the_gap": 0.105, "electronic_polarisability_Å3_per_formula_unit": 15.9, "static_permittivity_tensor": null, "electronic_permittivity_tensor": [[3.74, 0, 0.45], [0, 3.44, 0], [0.45, 0, 4.31]], "born_charges_e": [{"site": "Ag", "mean": 2.1, "tensor": [[2.14, 0, 0.57], [0, 1.7, 0], [0.47, 0, 2.46]]}, {"site": "Ca", "mean": 2.37, "tensor": [[1.78, 0, -0.18], [0, 2.56, 0], [-0.33, 0, 2.77]]}, {"site": "Ge", "mean": 3.67, "tensor": [[4.06, -0.88, 0.33], [0.65, 3.09, -0.24], [0.38, -0.85, 3.86]]}, {"site": "O1", "mean": -2.01, "tensor": [[-2.68, -0.21, -0.36], [-0.26, -1.6, -0.06], [-0.51, 0.1, -1.75]]}, {"site": "O2", "mean": -1.81, "tensor": [[-1.51, 0.72, -0.48], [0.4, -1.78, 0.22], [-0.34, 0.34, -2.15]]}, {"site": "O3", "mean": -2.08, "tensor": [[-1.83, -0.33, 0.32], [-0.37, -1.84, 0.77], [0.41, 0.5, -2.58]]}], "infrared_active_frequencies_cm-1": [40, 87, 122, 133, 145, 195, 203, 233, 236, 243, 267, 288, 289, 333, 340, 346, 406, 439, 454, 463, 487, 738, 747, 769, 789, 797, 857], "permittivity_that_each_adds": null, "other_optical_frequencies_cm-1": [64, 68, 73, 93, 102, 127, 143, 169, 176, 203, 224, 244, 255, 266, 285, 304, 326, 356, 362, 392, 434, 455, 499, 502, 728, 749, 767, 778, 813, 857], "highest_polar_longitudinal_frequency_cm-1": 875}, "structure": {"cell": {"a": 10.498, "b": 9.696, "c": 5.679, "beta": 108.54}, "sites": [["Ag", "4e", 0, 0.2271, 0.25], ["Ca", "4e", 0, 0.6016, 0.25], ["Ge", "8f", 0.2013, 0.0835, 0.7215], ["O", "8f", 0.1249, 0.4154, 0.1628], ["O", "8f", 0.1257, 0.2413, 0.6181], ["O", "8f", 0.1372, 0.0279, 0.9611]], "relaxed_in": "r²SCAN", "starting_structure": "a calculated one from the Alexandria database"}, "ground_state": {"method": "r²SCAN", "program": "dft", "energy_above_hull_meV_per_atom": 67, "magnetic_order": "antiferromagnetic", "kind_of_order_is_decided_in_this_method": false}, "notes_on_the_results": {"notes": ["The static permittivity is too unsure to count as a result. A polar vibration, at 40 cm⁻¹, is too near zero to tell whether the crystal would distort, since for such a vibration a real frequency under 60 cm⁻¹ can't be told from an imaginary one. As calculated, the static permittivity would be 8.17 along b, and from 9.52 to 19.3 in the plane of a and c, with a mean of 12.3. The polar vibrations' mean frequency, weighted by what each adds and taken over inverse squares, is only roughly 65 cm⁻¹.", "The lowest optical vibration's kinetic energy is 69% O, 17% Ag and 11% Ge, and the highest one's 98% O.", "Where the gap without exact exchange is narrow or closed, as it is here, HSE06's electronic permittivity can be far off.", "The structure's symmetry forbids piezoelectricity.", "For comparison, the crystal was relaxed again and calculated wholly in PBEsol, with a U of 5 eV on Ag. Its volume there is 0.4% larger. Its gap on the k-mesh is then 0.66 eV. That gives a mean electronic permittivity of 5.04 and no firm static one, with the lowest vibration at 31i cm⁻¹. That relaxation, and any run in PBEsol with phonons or Berry phases, count in this record's times, but not in its values.", "The remaining notes are on the crystal's structure and ground state.", "The magnetic order is undecided, since the lowest states are too close to rank with confidence.", "The gap depends on the order: in r²SCAN and on the same k-points, another state, with a net moment of 1.0 μB per formula unit, has a gap that is 0.15 eV narrower.", "Without a U, the gap in r²SCAN of a compound with moments on an open d shell can be several times too narrow."]}, "run_times": {"this_property": ["r²SCAN finite-difference Γ-point phonons with their ground state (40 atoms, 84 k-points, spin-polarised): 2.9 h on 16 vCPUs (Intel Xeon).", "r²SCAN single point with Berry-phase polarisation, 61 runs (40 atoms, 120 k-points, spin-polarised): 2.5 to 9.8 min each on 16 vCPUs, summing to 4.9 h.", "HSE06 single point (40 atoms, 18 k-points, spin-polarised): 2.6 min on 16 vCPUs (Intel Xeon).", "HSE06 DFPT permittivity and Born charges with their ground state (40 atoms, 18 k-points, further k-points of its own for the field's response, spin-polarised): 36 min on 32 vCPUs (Intel Xeon).", "PBEsol+U single point, 4 runs (40 atoms, spin-polarised): from 17 s (20 k-points) to 50 s (96 k-points) on 16 vCPUs (AMD EPYC), summing to 1.9 min.", "PBEsol+U search for the lowest filling of the orbitals (40 atoms, 6 k-points, spin-polarised, light settings): 17 s on 4 vCPUs (Intel Xeon).", "PBEsol+U relaxation (40 atoms, 40 k-points, spin-polarised, 8 steps): 60 s on 16 vCPUs (AMD EPYC).", "PBEsol+U single point with band energies, 2 runs (40 atoms, 84 k-points, spin-polarised): 51 s (bands at 29 k-points) and 2.4 min (bands at 156 k-points) on 16 vCPUs (AMD EPYC).", "PBEsol+U DFPT Γ-point phonons, permittivity and Born charges with their ground state (40 atoms, 84 k-points, further k-points of its own for the field's response, spin-polarised): 35 min on 16 vCPUs (Intel Xeon).", "Together these used 156 vCPU-hours."]}}